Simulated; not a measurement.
{"formula": "C7H10N2", "space_group": "P2_1/c", "property": "spin–orbit splittings at the band edges", "method": {"name": "r²SCAN with spin–orbit coupling", "program": "dft", "known_error": "In our tests on 11 semiconductors with no atom heavier than tellurium, r²SCAN's split-off energies were typically 5% under the measured ones (in Carrier and Wei, arXiv:cond-mat/0403409), while its gaps are usually too narrow, and its spin splittings have had only one test against measurement (Sakano et al., arXiv:1205.3005)."}, "notes": ["The bands, and so the gap, were made self-consistent with spin–orbit coupling, with no atom moved.", "The crystal has an inversion, which with time reversal keeps every level twofold, so no band's spins are split.", "Coordinates of k are in the reciprocal axes of the conventional cell.", "The remaining notes are on the crystal's structure and ground state.", "In a crystal of molecules, the gap in r²SCAN+rVV10 was typically 35 to 45% narrower than by G₀W₀ in our tests."], "values": {"r²SCAN_gap_without_the_coupling_eV": 3.55, "r²SCAN_gap_with_the_coupling_eV": 3.55, "valence_top_at": "Γ", "conduction_bottom_at": "zone-boundary point k = (0.5, 0.5, 0)", "valence_spin_splitting_meV": 0, "valence_spin_splitting_coefficient_α_eV_Å": 0, "conduction_spin_splitting_meV": 0, "conduction_spin_splitting_coefficient_α_eV_Å": 0}, "structure": {"cell": {"a": 11.506, "b": 7.467, "c": 7.603, "beta": 89.79}, "sites": [["C", "4e", 0.0984, 0.1721, 0.3302], ["C", "4e", 0.1572, 0.5563, 0.6036], ["C", "4e", 0.1883, 0.0594, 0.2398], ["C", "4e", 0.2391, 0.6629, 0.5196], ["C", "4e", 0.3046, 0.0664, 0.2939], ["C", "4e", 0.3546, 0.6537, 0.5717], ["C", "4e", 0.3886, 0.5401, 0.7077], ["H", "4e", 0.0128, 0.1514, 0.2725], ["H", "4e", 0.0668, 0.5631, 0.5649], ["H", "4e", 0.0918, 0.1404, 0.4708], ["H", "4e", 0.1188, 0.1848, 0.8219], ["H", "4e", 0.2141, 0.7507, 0.4128], ["H", "4e", 0.2768, 0.2417, 0.4961], ["H", "4e", 0.42, 0.7313, 0.5022], ["H", "4e", 0.4022, 0.1302, 0.5095], ["H", "4e", 0.4397, 0.0987, 0.8167], ["H", "4e", 0.4671, 0.5905, 0.208], ["N", "4e", 0.3414, 0.1824, 0.4266], ["N", "4e", 0.504, 0.5351, 0.7665]], "relaxed_in": "r²SCAN+rVV10", "starting_structure": "a measured one from the Crystallography Open Database"}, "ground_state": {"method": "r²SCAN+rVV10", "program": "dft", "energy_above_hull_meV_per_atom": 105, "magnetic_order": "none"}, "notes_on_the_results": {"notes": ["Without the coupling, neither edge is a threefold level that lies clear of the other bands, so no split-off energy is given.", "The remaining notes are on the crystal's structure and ground state.", "Its volume ends 8% smaller than in the measured structure from which it began. The calculation leaves out thermal and zero-point expansion."]}, "run_times": {"this_property": ["r²SCAN single point, 2 runs (76 atoms): 11 s (18 k-points) and 16 s (75 k-points) on 16 vCPUs.", "r²SCAN single point with band energies, 2 runs (76 atoms, 18 k-points): 24 s (bands at 37 k-points) and 40 s (bands at 67 k-points) on 16 vCPUs (Intel Xeon).", "r²SCAN+SOC single point with band energies (76 atoms, 18 k-points, with a search for the band edges over many further k-points): 23 s on 16 vCPUs (Intel Xeon).", "Together these used 30 vCPU-minutes."]}}